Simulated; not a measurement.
{"formula": "NpPu2F11", "space_group": "Ibam", "property": "Mössbauer parameters", "of": {"nucleus": "237Np"}, "method": {"name": "r²SCAN", "program": "dft", "known_error": "In our tests its isomer shifts missed 6 measured ones by 6 mm/s on average, of a range of 92."}, "notes": ["The parameters are for atoms at rest. They are calculated with harder PAW data than usual. Velocities are for the γ ray of 59.54 keV. They are calculated without the U, on the structure and in the magnetic order that r²SCAN+U gave. The coupling is eQVzz, for the ground level's tabulated quadrupole moment Q of +3886 mb (Stone, IAEA, INDC(NDS)-0833, 2021).", "The isomer shift is against NpAl₂, from the density at the nucleus by a straight line that is fitted to the measured shifts of 6 sites. So few sites, of which only one is in a metal, make the known error itself unsure. The one of Np(VI) was missed by 16 mm/s when it was left out of the fit. We haven't compared this nucleus's calculated couplings with measured ones.", "Spin–orbit coupling is left out, which can move the gradients at and beside Np and Pu. In our tests it moved some heavy elements' by next to nothing, and Bi's in Bi₂Se₃ by over half.", "The gradients are those of the magnetic state, whose order, uneven filling of the orbitals or slight distortion can give a site a gradient or an asymmetry that the structure's symmetry forbids.", "The remaining notes are on the crystal's structure and ground state.", "The ground state's moments on neptunium and plutonium are the spins alone, without the orbital moments that spin–orbit coupling brings. The real moments on neptunium and plutonium, and their order, may be quite different, or they may vanish.", "r²SCAN+U can choose the wrong magnetic order, or give one to a crystal that really has none."], "caution": "The crystal's structure or ground state is in some doubt; see the notes after the results.", "values": {"sites": {"Np": {"isomer_shift_mm_per_s": -3, "quadrupole_coupling_mm_per_s": null}}}, "structure": {"cell": {"a": 8.351, "b": 10.629, "c": 10.992}, "sites": [["Np", "4a", 0, 0, 0.25], ["Pu", "8j", 0.1425, 0.3188, 0], ["F", "4d", 0.5, 0, 0], ["F", "8j", 0.1275, 0.7164, 0], ["F", "16k", 0.091, 0.17, 0.144], ["F", "16k", 0.2135, 0.0661, 0.3625]], "relaxed_in": "r²SCAN+U (U = 1 eV on Np and 1 eV on Pu)", "starting_structure": "a calculated one from the Alexandria database"}, "ground_state": {"method": "r²SCAN+U", "program": "dft", "energy_above_hull_meV_per_atom": 49, "magnetic_order": "ferromagnetic", "kind_of_order_is_decided_in_this_method": false}, "notes_on_the_results": {"notes": ["At Np the calculation gives a quadrupole coupling eQVzz of +57.62 mm/s, from Vzz = +29.4 along c and η = 0.02, with Vzz in 10²¹ V/m².", "No quadrupole coupling is given as a value, since the f shell may be partly filled, and this calculation can't be relied on for which of its orbitals are filled.", "No hyperfine field is given, since at Np it usually comes mostly from the 5f electrons' orbital moment, which needs spin–orbit coupling.", "The remaining notes are on the crystal's structure and ground state.", "The magnetic order is undecided, since the lowest states are too close to rank with confidence.", "The electrons with a U may settle in several states, and this is the lowest that a search found in this cell.", "The ground state's Fermi level lies about 0.1 eV above a gap of about 1.4 eV, with 2 electrons between them for every 28 atoms.", "The crystal comes out as a metal with its U, which suits insulators: a U favours moments, and an order of charges or orbitals that would open a gap can be missed."]}, "run_times": {"this_property": ["r²SCAN single point (28 atoms, 3×3×3 k-mesh, spin-polarised): 3.6 min on 4 vCPUs (Intel Xeon).", "r²SCAN single point (28 atoms, 192 k-points, spin-polarised): 3.0 min on 16 vCPUs (Intel Xeon).", "r²SCAN single point with electric field gradients, 2 runs (28 atoms, spin-polarised, 800 eV cutoff): 4.3 min (6×6×6 k-mesh) and 10 min (108 k-points) on 16 vCPUs (Intel Xeon).", "Together these used 4.9 vCPU-hours."]}}